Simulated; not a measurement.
{"formula": "NbRuAu", "space_group": "Cmcm", "property": "orbital make-up of the electronic states", "method": {"name": "r²SCAN, with Löwdin's projections of the states", "program": "our DFT code", "known_error": "In our tests on 61 crystals, our DFT code and VASP agreed within 0.05 eV on a centre and 1 point on a share nine times in ten, but another choice of orbitals often changes a share by 10 to 60% of itself, and typically moves a centre by 0.1 eV, or by 0.3 for an early metal's d and 0.7 for a metal's p."}, "notes": ["Our DFT code projects the states on free atoms' orbitals, made orthogonal by Löwdin's method, and our own script averages over energy, so counts and shares are approximate.", "A shell's centre is the mean energy of the middle 80% of its filled states, over all its element's atoms, and its marks are the means around their 10% and 90% points. Its count includes its share of the bonds, so a formally empty shell has one too.", "Energies are from the Fermi level, and states are counted down to −12 eV, or −17 for Nb 4d. A shell may have gaps between its marks, so its centre is a mean and needn't be a level. Weight in a distant band can pull a mark far out, and the centre too.", "Densities of states are of both spins, and are converged to about 5%, except beside narrow peaks and in dips. Those at the Fermi level are averaged over about 0.1 eV, so beside a steep edge they take in its tail.", "The rest of the states lies in shells that aren't named, such as most elements' outer s, or in no orbital, as between the atoms. Most metals' empty p shells aren't projected on, so their neighbours' counts and shares take in part of that weight.", "These states are calculated without spin–orbit coupling, which would split Au 5d."], "structure": {"cell": {"a": 3.086, "b": 14.44, "c": 4.393}, "sites": [["Nb", "4c", 0, 0.09, 0.25], ["Ru", "4c", 0, 0.4373, 0.25], ["Au", "4c", 0, 0.7725, 0.25]], "relaxed_in": "r²SCAN", "starting_structure": "a calculated one from the Alexandria database"}, "values": {"filled_shells": {"Nb 4d": {"electrons_per_atom": 4.1, "centre_eV": -2.93, "lower_mark_eV": -5.6, "upper_mark_eV": -0.7}, "Ru 4d": {"electrons_per_atom": 7.3, "centre_eV": -2.83, "lower_mark_eV": -4.9, "upper_mark_eV": -1.0}, "Au 5d": {"electrons_per_atom": 9.6, "centre_eV": -5.13, "lower_mark_eV": -6.8, "upper_mark_eV": -2.8}}, "states_at_the_fermi_level_per_eV_per_atom": 0.42, "mean_states_per_eV_per_atom_in_ranges_from_the_fermi_level": {"−1.5 to 0 eV": 0.72, "−0.3 to 0 eV": 0.45, "0 to 0.3 eV": 0.47, "0 to 1.5 eV": 0.86}, "shares_at_the_fermi_level_percent": {"Nb 4d": 45, "Ru 4d": 29, "Au 5d": 4, "the rest": 22}, "states_at_the_fermi_level_per_eV_per_atom_of_its_element": {"Nb 4d": 0.57, "Ru 4d": 0.36, "Au 5d": 0.055}}, "ground_state": {"method": "r²SCAN", "program": "our DFT code", "energy_above_hull_meV_per_atom": 39, "magnetic_order": "none"}, "repeats": [{"of": "the analysis of the shells", "report": ["Our own script projected VASP's r²SCAN states of our DFT code's structure on free atoms' orbitals, made orthogonal by Löwdin's method, so counts and shares are approximate.", "Filled states per atom, of the shells that this analysis covers, with their centre, and in brackets their mean energies around the 10% and the 90% mark: Nb 4d, 4.1 electrons at −2.93 eV (−5.56 to −0.74); Ru 4d, 7.3 electrons at −2.83 eV (−4.92 to −0.96); Au 5d, 9.6 electrons at −5.15 eV (−6.82 to −2.86).", "Energies are from the Fermi level, and states are counted down to −12 eV, or −17 for Nb 4d. A shell may have gaps between its marks, and a little weight in a distant band can pull either one far out."]}, {"of": "the analysis of the Fermi level", "report": ["Our own script projected VASP's r²SCAN states of our DFT code's structure on free atoms' orbitals, made orthogonal by Löwdin's method, so counts and shares are approximate.", "States at the Fermi level, per eV and per atom of each element: Nb 4d 0.576, Ru 4d 0.367 and Au 5d 0.055. So the states there are 45% Nb 4d, 29% Ru 4d, 4% Au 5d and 22% in other orbitals.", "All the states, of both spins, per eV and atom: 0.425 at the Fermi level. Below it they average 0.449 over 0.3 eV and 0.715 over 1.5 eV, and above it 0.472 and 0.862.", "Within 1.5 eV of the Fermi level, and averaged over about 0.1 eV, that density is highest (1.20) at +0.70 eV. It is lowest (0.42) at +0.05 eV."]}], "notes_on_the_results": {"notes": ["Within 1.5 eV of the Fermi level the density of states, per eV and atom and averaged over about 0.1 eV, is highest (1.20) at +0.70 eV. Within 1.5 eV of the Fermi level it is lowest (0.41) at +0.10 eV."]}, "run_times": {"this_property": ["Our DFT code, r²SCAN single point with density of states (6 atoms, 1,152 k-points, 7,260-point k-mesh for the density of states): 31 s on 16 vCPUs (AMD EPYC)."]}}